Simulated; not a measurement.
{"subject": "Segregation of Sb in place of Si to the coincidence interface of tetragonal MoSi2(110) with Ru(0001)", "series": ["Guests in place of Si at the coincidence interface of tetragonal MoSi2(110) with Ru(0001), in which the guest changes", "Sb in place of Si at the interfaces of MoSi2 (C11b), in which the other material or the faces that meet changes"], "method": "Plane-wave PAW r²SCAN, at a cutoff of 450 eV, with no spin–orbit coupling, zero-point energy or entropy. The periodic cell has 202 sites and one guest for every 1.24 nm² of the interface, 11.9 Å from its images. Its size is fixed, and its second interface, whose atoms are held, is 13.5 Å away across the MoSi2. The learned potential PET-MAD proposed forms at the interface from 116 starts. r²SCAN relaxed 10 of those forms, mostly the likeliest to be lowest. The perfect crystal, in a cell of 81 sites, was searched likewise. Throughout, the perfect crystal included, the guest replaces one Si atom. It may prefer another sort of site, which isn't compared here. A guest beside a vacancy wasn't tried, and a large one may lie lower there. Nor was it tried on the sites of the Ru or inside that, where it may lie lower. Relaxations ran to 0.015 eV/Å, looser than the program's default, on 4 k-points with a Gaussian smearing of 0.25 eV. Each energy is a single point on 21 k-points, at a smearing of 0.15 eV, with a search for lower electronic states, extrapolated to no smearing. In those the program solves a few k-points and interpolates to the rest, which isn't its default, and the search's trials take a coarser mesh. The other cells' meshes are about as dense. The other methods are such single points on r²SCAN's lowest structures, scaled to their own volume of MoSi2: PBEsol (360 eV, lengths × 0.9978) and RPBE (360 eV, lengths × 1.0101). Neighbours are an element's atoms up to 1.25 times as far as its nearest. A segregation energy is a form's energy less that of the guest's lowest form in the perfect crystal, so a negative one means that the interface binds it. The perfect crystal's lowest form was also relaxed in r²SCAN in a cell of 432 sites. That changes its lowest energy by -0.06 eV in r²SCAN, -0.06 eV in PBEsol and -0.06 eV in RPBE, and the segregation energies count from there. Whether the guest would dissolve or precipitate isn't tested.", "known_errors": "In our tests on 6 cases at interfaces, twice the area moved the lowest segregation energy by 0.04 eV on average (8% of the mean size, and at most 0.11 eV), and the change in the work of separation by 0.07 eV on average (8% of the mean size, and at most 0.18 eV). Harder searches on other potentials found a form over 0.05 eV lower, in the bulk or at the interface, in none of 20 random cases, and on the faces in 4 of 20. None of those tests had a compound wire or SiO2. In MoSi2 and WSi2 a defect's energy can converge slowly with the cell's size. So a weak binding's sign may differ at a lower coverage. ", "lab_check": "Too few measurements could be compared to pass or fail our segregation energies at interfaces. Against the only one, a loosely measured enthalpy at Al's interface with Al₂O₃, r²SCAN bound the guest too weakly, by 57% of the measured size.", "clean_interface": {"method": "r²SCAN", "surface_cells_of_wire_and_partner": [7, 19], "angle_between_their_shortest_lattice_vectors_deg": 4.2, "wire_strain_percent": 0, "partner_principal_strains_percent": [1.6, 1.3], "wire_thickness_A": 13.5, "partner_thickness_A": 8.6, "wire_atoms_in_a_full_layer": 21, "wire_atoms_added_at_the_interface": 0, "wires_outer_layers": [{"atoms": 21, "spacing_from_the_partners_first_layer_A": 2.22}], "pairs_across_the_interface": {"Mo-Ru": {"shortest_A": 2.49, "within_3.6_A": {"pairs_per_nm2": 21.8, "mean_A": 2.98}}, "Si-Ru": {"shortest_A": 2.32, "within_3.08_A": {"pairs_per_nm2": 26.6, "mean_A": 2.64}}}, "work_of_separation_J_m2": 4.24, "work_of_parting_one_layer_within_the_wire_J_m2": 3.73, "found_by": "learned potentials' searches over translations and the number of the wire's formula units, with the lowest forms relaxed in r²SCAN. The orientation and termination were chosen, and the interface was kept sharp."}, "in_the_perfect_crystal": [{"form": "in place of Si", "r²SCAN": {"site_without_the_guest": {"neighbours": "9 Si at a mean 2.88 Å and 5 Mo at a mean 2.60 Å", "Voronoi_volume_A3": 13.4}, "guest_to_neighbours_A": {"Mo": [2.65, 2.67, 2.67, 2.67, 2.67], "Si": [2.69, 2.72, 2.72, 2.72, 2.72, 3.22, 3.22, 3.22, 3.22]}, "guest_Voronoi_volume_A3": 14.5, "largest_move_of_the_host_A": 0.11, "guest_Bader_charge_e": -0.04}}], "at_the_interface": [{"form": "in place of Si, 1.0 Å from the plane", "such_places_per_nm2": 0.81, "r²SCAN": {"site_without_the_guest": {"neighbours": "3 Ru at a mean 2.71 Å, 4 Si at a mean 2.62 Å and 4 Mo at a mean 2.67 Å", "Voronoi_volume_A3": 13.5}, "guest_to_neighbours_A": {"Ru": [2.54, 2.79, 2.96], "Mo": [2.66, 2.69, 2.74, 2.81], "Si": [2.67, 2.74, 2.75, 2.81, 3.3]}, "guest_Voronoi_volume_A3": 14.9, "largest_move_of_the_host_A": 0.17, "guest_Bader_charge_e": 0.09, "segregation_energy_eV": -0.49}}, {"form": "in place of Si, 1.0 Å from the plane (the roomiest site)", "such_places_per_nm2": 0.81, "r²SCAN": {"site_without_the_guest": {"neighbours": "3 Ru at a mean 2.71 Å, 4 Si at a mean 2.63 Å and 4 Mo at a mean 2.66 Å", "Voronoi_volume_A3": 13.6}, "guest_to_neighbours_A": {"Ru": [2.54, 2.79, 2.98], "Si": [2.66, 2.73, 2.77, 2.82, 3.27], "Mo": [2.68, 2.68, 2.73, 2.8]}, "guest_Voronoi_volume_A3": 14.9, "largest_move_of_the_host_A": 0.14, "guest_Bader_charge_e": 0.1, "segregation_energy_eV": -0.48}}, {"form": "in place of Si, 1.0 Å from the plane", "such_places_per_nm2": 0.81, "r²SCAN": {"site_without_the_guest": {"neighbours": "2 Ru at a mean 2.57 Å, 4 Si at a mean 2.62 Å and 4 Mo at a mean 2.64 Å", "Voronoi_volume_A3": 13.5}, "guest_to_neighbours_A": {"Ru": [2.58, 2.71, 3.05], "Si": [2.65, 2.71, 2.77, 2.8, 3.3], "Mo": [2.67, 2.69, 2.71, 2.8]}, "guest_Voronoi_volume_A3": 14.8, "largest_move_of_the_host_A": 0.18, "guest_Bader_charge_e": 0.08, "segregation_energy_eV": -0.38}}, {"form": "in place of Si, 1.2 Å from the plane", "such_places_per_nm2": 0.81, "r²SCAN": {"site_without_the_guest": {"neighbours": "1 Ru at a mean 2.36 Å, 6 Si at a mean 2.78 Å and 4 Mo at a mean 2.60 Å", "Voronoi_volume_A3": 13.4}, "guest_to_neighbours_A": {"Ru": [2.49, 3.09], "Mo": [2.63, 2.69, 2.72, 2.75], "Si": [2.7, 2.71, 2.78, 2.78, 3.2, 3.25]}, "guest_Voronoi_volume_A3": 15.0, "largest_move_of_the_host_A": 0.23, "guest_Bader_charge_e": 0.08, "segregation_energy_eV": -0.35}}, {"form": "in place of Si, 1.0 Å from the plane", "such_places_per_nm2": 0.81, "r²SCAN": {"site_without_the_guest": {"neighbours": "2 Ru at a mean 2.57 Å, 4 Si at a mean 2.60 Å and 4 Mo at a mean 2.65 Å", "Voronoi_volume_A3": 13.4}, "guest_to_neighbours_A": {"Ru": [2.54, 2.75, 3.03], "Si": [2.65, 2.7, 2.75, 2.81, 3.28], "Mo": [2.65, 2.7, 2.73, 2.78]}, "guest_Voronoi_volume_A3": 14.8, "largest_move_of_the_host_A": 0.15, "guest_Bader_charge_e": 0.09, "segregation_energy_eV": -0.34}}, {"form": "in place of Si, 3.4 Å from the plane", "such_places_per_nm2": 0.81, "r²SCAN": {"site_without_the_guest": {"neighbours": "5 Mo at a mean 2.60 Å and 8 Si at a mean 2.85 Å", "Voronoi_volume_A3": 13.5}, "guest_to_neighbours_A": {"Mo": [2.64, 2.66, 2.67, 2.67, 2.71], "Si": [2.71, 2.71, 2.71, 2.76, 2.82, 3.2, 3.24, 3.25, 3.26]}, "guest_Voronoi_volume_A3": 14.7, "largest_move_of_the_host_A": 0.18, "guest_Bader_charge_e": -0.06, "segregation_energy_eV": -0.32}}, {"form": "in place of Si, 1.0 Å from the plane (the tightest site)", "such_places_per_nm2": 0.81, "r²SCAN": {"site_without_the_guest": {"neighbours": "3 Ru at a mean 2.55 Å, 4 Mo at a mean 2.61 Å and 6 Si at a mean 2.88 Å", "Voronoi_volume_A3": 13.1}, "guest_to_neighbours_A": {"Ru": [2.65, 2.66, 2.68], "Mo": [2.65, 2.66, 2.66, 2.73], "Si": [2.75, 2.76, 2.78, 2.81, 3.25, 3.28]}, "guest_Voronoi_volume_A3": 14.4, "largest_move_of_the_host_A": 0.11, "guest_Bader_charge_e": 0.11, "segregation_energy_eV": -0.13}}], "lowest_form": {"segregation_energy_eV": {"r²SCAN": -0.49, "PBEsol": -0.46, "RPBE": -0.45}, "agreement": "The methods agree on the sign. In r²SCAN, PBEsol and RPBE the interface binds the guest. They span 0.04 eV, or 8% of the largest."}, "cohesion": {"method": "The cell is parted between its two materials by 13 Å of vacuum, with a dipole correction, and relaxed. The change in the work of separation is the guest's energy on the faces less that in its lowest form at the interface (Rice and Wang's measure), so a positive one strengthens it and a negative one embrittles it. This is ideal brittle parting, with no plasticity, and it matters only as far as the guest gathers there. r²SCAN relaxed 3 of the potential's forms on the faces. The two materials stay joined at the cell's second interface.", "lab_check": "This sort missed its lab check, of the sign of a guest's effect on adhesion. With the guest in the lowest form that counted on either face, r²SCAN (in some cases r²SCAN+rVV10) had the right sign in 12 of 13 cases where it lowers a measured adhesion, and in 6 of 11 where it raises one (3 of 11 before we found values on oxides' faces unsound, and stopped counting them). With the guest kept on the wire's face those were 9 of 13 and 9 of 11. Most of the measurements are loose, and a bare face can be far more reactive than a real one.", "with_the_guest_on_the_face_of_the_wire": {"form": "in place of Si, 1.4 Å beyond the outermost plane of the face of MoSi2", "r²SCAN": {"site_without_the_guest": {"neighbours": "4 Si at a mean 2.61 Å and 4 Mo at a mean 2.61 Å"}, "guest_off_that_site_A": 1.37, "guest_to_neighbours_A": {"Si": [2.82, 3.03, 3.03], "Mo": [2.94, 2.95, 3.05]}, "largest_move_of_the_host_A": 0.06, "guest_Bader_charge_e": -0.18, "change_in_work_function_eV": 0.17, "segregation_energy_eV": -2.59}, "change_in_work_of_separation_eV_per_guest": {"r²SCAN": -2.09, "PBEsol": -1.85, "RPBE": -2.06}, "at_this_coverage": {"r²SCAN": {"J_m2": -0.27, "percent_of_the_clean_work": -6.4}}, "agreement": "The methods agree on the sign. In r²SCAN, PBEsol and RPBE it lowers the work of this parting, which isn't the easiest. They span 0.24 eV, or 11% of the largest."}, "with_the_guest_on_the_face_of_the_other_material": {"form": "2.0 Å beyond the outermost plane of the face of Ru, with one Si site left empty on the other face", "r²SCAN": {"site_without_the_guest": {"neighbours": "4 Si at a mean 2.61 Å and 4 Mo at a mean 2.61 Å"}, "guest_to_neighbours_A": {"Ru": [2.63, 2.63, 2.63]}, "largest_move_of_the_host_A": 0.13, "guest_Bader_charge_e": 0.15, "change_in_work_function_eV": -0.04, "segregation_energy_eV": -3.08}, "change_in_work_of_separation_eV_per_guest": {"r²SCAN": -2.58, "PBEsol": -2.09, "RPBE": -2.43}, "at_this_coverage": {"r²SCAN": {"J_m2": -0.33, "percent_of_the_clean_work": -7.9}}, "agreement": "The methods agree on the sign. In r²SCAN, PBEsol and RPBE it lowers the work of separation of the interface. They span 0.49 eV, or 19% of the largest."}, "notes_on_the_results": {"doubts": ["The clean MoSi2 parts more easily within itself, so this isn't where the joint would break, and its own atoms may also gain by staying on the other face."]}}, "structure": {"about": "The lowest form at the interface, relaxed in r²SCAN, in Å, from the guest outwards. The interface is normal to z.", "cell": [[11.283, 3.918, 0.0], [2.226, 11.755, 0.0], [-0.141, 0.486, 22.089]], "atoms": "Sb 0.00 0.00 0.00; Ru 0.06 -1.23 2.22; Mo 2.35 1.24 -0.21; Si -0.07 2.66 -0.10; Mo -2.33 1.33 -0.21; Si 2.28 -1.48 -0.28; Mo -0.01 -2.73 -0.25; Si -2.26 -1.54 -0.28; Ru -1.11 1.36 2.16; Si 1.17 0.62 -2.48; Mo -1.16 -0.70 -2.46; Ru 1.56 1.16 2.23; Si -1.17 1.90 -2.44; Si 1.10 -2.04 -2.46; Ru -2.75 -0.84 1.89; Ru 2.86 -1.31 2.01; Ru 0.42 3.58 2.07; Mo 1.11 3.19 -2.44; Si -3.40 0.60 -2.43; Ru -1.40 -3.37 2.14; Mo 3.39 -0.72 -2.44; Si -1.14 -3.33 -2.43; Ru 0.14 0.44 4.27; Ru 1.23 -3.57 2.11; Si 2.14 3.92 -0.16; Si -4.51 -0.01 -0.13; Si -2.27 3.91 -0.35; Si 4.54 -0.16 -0.15; Si 3.39 1.90 -2.42; Si -2.32 -4.02 -0.01; Si 2.28 -4.05 -0.02; Si -3.43 -2.02 -2.46; Ru -3.90 1.57 2.09; Si -0.03 -0.07 -4.71; Ru -1.42 -1.77 4.19; Ru 1.44 -2.02 4.20; Ru 4.37 0.95 1.95; Ru -2.36 3.80 2.06; Ru 3.12 3.32 1.90; Ru -2.54 0.65 4.20; Ru 2.93 0.25 4.17; Si 4.52 2.56 -0.07; Mo -0.03 5.19 -0.25; Si -0.03 -5.20 -0.26; Ru -1.01 2.97 4.18; Mo -4.54 -2.63 -0.21; Si -4.58 2.59 -0.06; Mo 4.53 -2.68 -0.22; Si -1.13 4.53 -2.49; Mo -3.43 3.21 -2.45; Ru 1.74 2.77 4.18; Si 3.39 -3.33 -2.43; Si -0.01 2.56 -4.70; Mo 2.25 1.25 -4.71; Mo 1.13 -4.64 -2.46; Mo -2.28 1.25 -4.70; Si -2.26 -1.36 -4.70; Si 2.27 -1.36 -4.70; Mo -0.01 -2.67 -4.70; Ru -4.15 -3.26 2.18; Ru 3.97 -3.82 2.13; Ru -0.15 -4.34 4.16; Ru -4.11 -1.61 4.16; Si 3.36 4.51 -2.43; Mo -3.40 -4.62 -2.46; Ru 4.12 -2.21 4.19; Ru 0.10 -1.17 6.29; Ru -3.75 3.14 4.17; Ru 1.95 5.82 1.96; Si 2.23 3.85 -4.69; Si -2.30 3.85 -4.70; Si 4.50 -0.07 -4.71; Ru 1.59 1.17 6.21; Si -1.14 -5.94 -2.45; Si -4.55 -0.06 -4.69; Ru -1.15 1.42 6.30; Si 2.25 -3.99 -4.71; Ru -2.89 -4.09 4.25; Si -2.28 -3.99 -4.70; Ru 4.45 2.53 4.17; Ru 2.57 -4.46 4.26; Ru 0.52 5.20 4.19; Ru -3.03 -5.62 2.10; Mo 4.44 5.12 -0.20; Ru -2.72 -0.92 6.29; Mo 5.62 3.21 -2.44; Si -4.48 -5.27 -0.05; Si -5.64 -3.32 -2.42; Ru 5.85 3.26 1.97; Mo -0.03 5.16 -4.71; Si 4.51 2.56 -4.69; Si -4.53 2.56 -4.70; Ru 2.82 -1.32 6.30; Mo 4.51 -2.67 -4.70; Mo -4.53 -2.67 -4.71; Si 0.01 -5.28 -4.70; Si 1.13 0.59 -6.96; Mo -1.14 -0.72 -6.95; Ru -1.44 -3.37 6.20; Ru 0.41 3.63 6.27; Ru 3.26 4.99 4.15; Si -1.16 1.89 -6.96; Ru 1.24 -3.59 6.27; Si 1.11 -2.04 -6.97; Ru -3.86 1.53 6.20; Ru 4.35 0.94 6.27; Mo 1.11 3.20 -6.95; Ru -2.33 3.85 6.30; Si -3.40 0.60 -6.95; Mo 3.38 -0.72 -6.96; Ru 4.73 5.77 2.20; Si -1.13 -3.33 -6.96; Ru 3.16 3.42 6.29; Si 3.36 1.89 -6.97; Si -3.41 -2.03 -6.96; Ru -5.64 -3.86 4.19; Ru -5.72 -5.43 2.08; Ru -4.22 -3.18 6.30; Mo 4.49 5.16 -4.70; Ru -5.41 -0.72 6.26; Ru 0.10 0.44 8.32; Ru 4.01 -3.77 6.27; Si -4.51 -5.28 -4.70; Mo -3.41 3.20 -6.96; Si -1.15 4.52 -6.97; Si 5.60 5.81 -2.40; Mo 1.13 -4.64 -6.96; Si 3.40 -3.32 -6.97; Si -5.64 -5.94 -2.44; Ru -1.34 -1.74 8.35; Ru 5.97 4.76 4.18; Ru -2.52 0.63 8.35; Ru 2.86 0.34 8.26; Ru -4.45 -6.35 4.17; Ru 1.95 5.87 6.29; Ru 1.45 -2.08 8.53; Ru 1.73 2.69 8.36; Si 3.38 4.52 -6.95; Ru -3.03 -5.69 6.28; Mo -3.39 -4.63 -6.96; Ru -1.02 3.02 8.49; Si -0.01 -0.07 -9.22; Si -1.14 -5.94 -6.96; Ru -0.21 -4.26 8.34; Mo 5.62 3.20 -6.96; Si 0.00 2.55 -9.21; Ru -4.16 -1.62 8.45; Mo 2.25 1.23 -9.20; Si -2.25 -1.36 -9.19; Si -5.64 -3.32 -6.96; Mo -2.28 1.25 -9.20; Ru -3.80 3.06 8.25; Si 2.27 -1.38 -9.21; Mo -0.01 -2.70 -9.21; Ru -2.82 -4.07 8.24; Ru 4.68 5.69 6.29; Ru 4.14 -2.27 8.47; Ru 4.43 2.51 8.37; Ru 0.51 5.26 8.39; Ru -5.74 -5.45 6.29; Si 2.21 3.84 -9.17; Si -2.28 3.85 -9.23; Si 4.49 -0.08 -9.24; Si -4.53 -0.07 -9.23; Si 2.25 -3.99 -9.23; Ru 3.29 5.02 8.40; Si -2.28 -3.99 -9.25; Si 4.49 2.55 -9.22; Mo -0.04 5.17 -9.22; Si 1.03 1.09 10.47; Si -4.52 2.56 -9.25; Mo -4.54 -2.67 -9.21; Mo 4.52 -2.69 -9.22; Si 0.01 -5.29 -9.23; Si 5.61 5.81 -6.95; Si -5.65 -5.95 -6.97; Mo -1.28 -0.23 10.70; Si 0.91 -1.45 10.70; Ru -5.69 -3.87 8.50; Si -1.28 -2.90 10.48; Si -1.25 2.27 10.70; Mo 3.24 -0.29 10.64; Si -3.57 1.12 10.48; Si 3.19 2.38 10.50; Mo 0.98 3.67 10.68; Ru 6.02 4.82 8.32; Si -3.47 -1.51 10.70; Si 3.21 -2.89 10.58; Ru -4.41 -6.24 8.54; Mo 4.50 5.16 -9.21; Mo 0.99 -4.19 10.65; Si -4.52 -5.29 -9.25; Si -1.20 4.93 10.60; Mo -3.50 3.72 10.63; Si -1.27 -5.43 10.52; Mo -3.58 -4.12 10.64; Ru 4.84 7.26 8.37; Si 3.19 4.97 10.80; Si -5.82 -2.75 10.60; Mo 5.47 3.69 10.66; Si -5.80 -5.46 10.52; Si 5.51 6.26 10.52"}, "run_times": ["relaxations with the learned potential PET-MAD, which propose the guest's sites, 3 runs (81 to 202 atoms): 55 to 1,067 s each on 16 vCPUs (AMD EPYC).", "r²SCAN relaxation, 3 runs (81 atoms): 65 to 138 s each on 8 vCPUs (AMD EPYC, Intel Xeon).", "r²SCAN single point, with a search for lower electronic states, in the DFT code, 4 runs (81 atoms): 207 to 302 s each on 8 vCPUs (AMD EPYC).", "PBEsol stresses of the perfect crystal, for its lattice, in the DFT code (3 atoms): 20 s on 16 vCPUs (AMD EPYC).", "PBEsol single point, with a search for lower electronic states, in the DFT code, 4 runs (81 atoms): 78 to 150 s each on 8 vCPUs (AMD EPYC).", "RPBE stresses of the perfect crystal, for its lattice, in the DFT code (3 atoms): 19 s on 16 vCPUs (AMD EPYC).", "RPBE single point, with a search for lower electronic states, in the DFT code, 4 runs (81 atoms): 99 to 379 s each on 8 vCPUs (AMD EPYC, Intel Xeon).", "r²SCAN relaxation, 15 runs (202 atoms): 176 to 948 s each on 16 vCPUs (AMD EPYC, Intel Xeon, Intel Xeon 6975P-C).", "r²SCAN single point, with a search for lower electronic states, in the DFT code, 2 runs (202 atoms): 53 to 83 s each on one H200.", "r²SCAN single point, with a search for lower electronic states, in the DFT code, 7 runs (202 atoms): 1,200 to 3,354 s each on 16 vCPUs (AMD EPYC, Intel Xeon).", "PBEsol single point, with a search for lower electronic states, in the DFT code (202 atoms): 480 s on 16 vCPUs (AMD EPYC).", "PBEsol single point, with a search for lower electronic states, in the DFT code, 2 runs (202 atoms): 26 to 37 s each on one H200.", "RPBE single point, with a search for lower electronic states, in the DFT code, 5 runs (202 to 432 atoms): 22 to 49 s each on one H100.", "RPBE single point, with a search for lower electronic states, in the DFT code, 2 runs (202 atoms): 26 to 37 s each on one H200.", "r²SCAN relaxation (202 atoms): 16 s on one H200.", "r²SCAN relaxation, 2 runs (202 to 432 atoms): 17 s each on one H100.", "r²SCAN single point, with a search for lower electronic states, in the DFT code, 5 runs (202 to 432 atoms): 45 to 89 s each on one H100.", "PBEsol single point, with a search for lower electronic states, in the DFT code, 4 runs (202 to 432 atoms): 20 to 43 s each on one H100.", "rev-vdW-DF2 stresses of the perfect crystal, for its lattice, in the DFT code (3 atoms): 36 s on 16 vCPUs (Intel Xeon).", "rev-vdW-DF2 single point, with a search for lower electronic states, in the DFT code, 2 runs (81 atoms): 112 to 117 s each on 8 vCPUs (AMD EPYC).", "rev-vdW-DF2 single point, with a search for lower electronic states, in the DFT code, 2 runs (432 atoms): 22 to 34 s each on one H100."]}